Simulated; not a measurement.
{"fragment": "HCHO", "formula": "CH2O", "face": "Rh(211)", "about": "Part of a network of reactions for the thermal atomic layer deposition of Rh on itself. The slab was cut from the crystal at rev-vdW-DF2's lattice (a = 3.811 Å), and is 8.4 Å thick, with its lowest 50% of atoms held. It has (111) terraces three atoms wide, between (100) steps. In rev-vdW-DF2's tests of this slab with Cl, CO and an adatom, a finer k-mesh than the energies' moved an energy of adsorption by up to 0.02 eV (1.3%), a wider cell (where the site was the same) by 0.006 eV (0.4%), and more held layers by 0.03 eV (1.7%), where the percentages are of those energies' mean size. The clean slab has no moment in rev-vdW-DF2, but r²SCAN+rVV10 has a magnetic state that is 2 meV an atom lower, which isn't used.", "method": "Plane-wave PAW DFT. rev-vdW-DF2 made the structures and vibrations, from starts that learned potentials proposed, and r²SCAN+rVV10, optB88-vdW and RPBE are single points on those structures. optB88-vdW is close kin to rev-vdW-DF2, so their agreement shows little, and RPBE has no dispersion, so it binds large fragments too weakly. A star marks what is adsorbed. Each fragment is alone in its cell on a clean face, where a film that grows is crowded and rough. Energies are electronic, with no zero-point energy unless they say so. The slab is Rh72, with its lowest 36 atoms held, in a cell of 1.07 nm² by 25 Å, with a dipole correction. Its k-mesh is 2×2 shifted for structures and 3×3 for energies, which are extrapolated from a Gaussian smearing of 0.2 eV. Each energy had a search for lower electronic states. rev-vdW-DF2's also tested for a magnet, and the other methods have spin only where it found one. Free molecules and solids were relaxed in rev-vdW-DF2 too, in cells and meshes of their own, and each method has one cutoff for them and the slab. Atoms count as bonded within 1.22 times the sum of their covalent radii plus 0.1 Å, and hollows of different stacking aren't told apart. Wavenumbers are with the slab held still, so by the reduced mass the stretch of a bond to one of its atoms is too low, by up to about half where that atom is much the lighter.", "search": "The learned potential PET-MAD relaxed 40 starts, which were made by docking it at random sites. It then tried 16 changes to the lowest. Another learned potential relaxed 96 more starts. DFT relaxed 5 of the proposed structures.", "known_errors": ["Against 9 binding energies of H, O and small molecules on Ru, Rh and Ir, derived from measurements, the mean absolute error was 0.33 eV (29% of the mean size) in rev-vdW-DF2, 0.49 (43%) in r²SCAN+rVV10, 0.33 (29%) in optB88-vdW and 0.29 (25%) in RPBE. In rev-vdW-DF2, all of them were too strong. RPBE's error is mostly that of NH₃ and two alkanes, which it binds too weakly or not at all. In rev-vdW-DF2, 7 differences between them of over 0.2 eV (0.61 on average) were 25% off, and 100% had the right sign. So rev-vdW-DF2 missed our pass mark (0.2 eV and 25%, with differences under 50% off and 85% right in sign). Trends between faces are barely tested. No measured case had a halogen, a precursor or a large ligand, or was on Mo or a compound.", "A random 75 early fragments were searched again, about three times as hard and from another seed. In rev-vdW-DF2 that found a state over 0.1 eV lower (3% of a mean formation energy) in 6 of them, by at most 0.8 eV. The larger ones among them had had about 50 to 65 starts on PET-MAD, where later ones have 112."], "adsorption_energy_eV": {"reaction": "HCHO(g) → HCHO*", "rev-vdW-DF2": -1.44, "r²SCAN+rVV10": -1.66, "optB88-vdW": -1.42, "RPBE": -0.83, "range": "0.83 eV, 62% of their mean size (0.24 eV without RPBE)", "signs": "agree"}, "formation_energy_eV": {"reaction": "CH4(g) + H2O(g) → HCHO* + 2 H2(g)", "rev-vdW-DF2": 0.9, "r²SCAN+rVV10": 0.95, "optB88-vdW": 0.84, "RPBE": 1.54, "range": "0.70 eV, 66% of their mean size (0.11 eV without RPBE)", "signs": "agree"}, "desorption": {"about": "Whole, by detailed balance with an ideal gas, assuming that every collision sticks with no barrier, on 15 sites a nm². It may react sooner. The adsorbate's atoms vibrate harmonically on a rigid slab, with imaginary modes and those under 50 cm⁻¹ raised to that, which understates the entropy of what is loosely bound.", "°C": [200, 300, 400], "rev-vdW-DF2_zero_point_change_on_adsorbing_eV": 0.05, "free_energy_of_adsorption_at_10_Pa_eV": {"rev-vdW-DF2": [-0.22, 0.03, 0.27], "r²SCAN+rVV10": [-0.44, -0.2, 0.05], "optB88-vdW": [-0.2, 0.05, 0.29], "RPBE": [0.39, 0.64, 0.88]}, "log10_rate_constant_per_s": {"rev-vdW-DF2": [1.8, 4.4, 6.1], "r²SCAN+rVV10": [-0.5, 2.4, 4.4], "optB88-vdW": [2.1, 4.5, 6.3], "RPBE": [8.3, 9.7, 10.7], "range": [8.8, 7.3, 6.3], "range_without_RPBE": [2.6, 2.1, 1.9]}}, "in_rev-vdW-DF2": {"bonded": "C to 1 Rh; O to 1 Rh", "bonds_to_the_slab_Å": {"C1–Rh(s)": [2.09], "O4–Rh(s)": [1.97]}, "own_bonds_Å": {"C1–H2": 1.11, "C1–H3": 1.11, "C1–O4": 1.34}, "bader_charge_e": -0.36, "bader_charges_e": {"C1": 0.49, "H2": 0.05, "H3": 0.05, "O4": -0.95}, "work_function_eV": {"clean": 5.15, "with_it": 5.15}, "d_band_centre_of_the_bonded_atoms_when_clean_eV": -1.59, "largest_move_of_a_slab_atom_Å": 0.07, "wavenumbers_cm-1": "76 156 167 398 406 496 903 1114 1143 1377 2806 2922", "poses_and_their_eV_above_it_on_the_structures_mesh": [["C to 1 Rh; O to 1 Rh", 0.0], ["C to 1 Rh; O to 2 Rh", 0.01], ["C to 1 Rh; O to 2 Rh", 0.04], ["C to 1 Rh; O to 2 Rh", 0.09], ["C to 1 Rh; O to 2 Rh", 0.23]], "structure_Å": "C1 0.00 0.00 1.84; H2 -0.86 -0.33 2.46; H3 0.29 1.06 1.98; O4 1.03 -0.86 1.82; Rh(s) -1.06 -0.07 0.05; Rh(s) 1.02 -1.75 0.07"}, "run_times": ["a search for a fragment's poses with the learned potential PET-MAD (76 atoms): 202 s on 16 vCPUs (Intel Xeon).", "relaxations with a learned potential, and not DFT (76 atoms): 13 s on one shared H100.", "rev-vdW-DF2 relaxation of a slab, 6 runs (72 to 76 atoms): 34 to 160 s each on 16 vCPUs (AMD EPYC).", "rev-vdW-DF2 single point on a slab, with a search for lower electronic states, 4 runs (72 to 76 atoms): 25 to 482 s each on 16 vCPUs (AMD EPYC, Intel Xeon).", "r²SCAN+rVV10 single point on a slab, with a search for lower electronic states, 2 runs (72 to 76 atoms): 122 to 158 s each on 16 vCPUs (AMD EPYC).", "optB88-vdW single point on a slab, with a search for lower electronic states, 2 runs (72 to 76 atoms): 38 to 135 s each on 16 vCPUs (AMD EPYC, Intel Xeon).", "RPBE single point on a slab, with a search for lower electronic states, 2 runs (72 to 76 atoms): 29 to 42 s each on 16 vCPUs (AMD EPYC).", "rev-vdW-DF2 force constants of an adsorbate by finite differences in the DFT code (76 atoms): 492 s on 16 vCPUs (AMD EPYC)."]}